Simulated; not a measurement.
{"formula": "K3UO4", "space_group": "P2/c", "property": "relaxed structure and formation energy", "method": {"name": "r²SCAN+U (U = 1 eV on uranium)", "program": "dft", "known_error": "On oxides and halides of Ce and uranium in our tests, it missed measured formation enthalpies by 0.04 eV per atom on average."}, "notes": ["A learned potential took the relaxation's first steps, and DFT finished it. No distortion of lower symmetry was looked for, except any that an order of spins or orbitals brings, so the crystal may be unstable against one.", "The values with spin–orbit coupling rest on a further run, with no atom moved and the spins started along c. All the others leave it out.", "The hull is built from a list of measured and predicted phases of these elements, in the same method. Most of those were relaxed by a learned potential and then loosely by DFT, which in a few left the potential's cell as it was.", "The energies of the metals with a U, and of O₂, F₂ and Cl₂, each have a shift that is fitted to measured formation enthalpies.", "A label such as K1 counts that element's sites, in the structure's order.", "The formation energy is relative to bcc K, uranium's fitted energy and O₂'s fitted energy.", "The moments on uranium are the spins alone, without the orbital moment, which opposes the spin and is usually as large or larger. The real moments on uranium, and their order, may be quite different, or they may vanish.", "Uranium has no stable isotope, so this crystal is radioactive.", "The formation energy isn't corrected for spin–orbit coupling.", "In our tests on UO₂, CeO₂ and CeF₃, the gap in r²SCAN+U was about 1 to 3 eV too narrow (against the measured gaps in Chen and Kaltsoyannis, J. Phys. Chem. C 126, 11426, 2022; Lukens et al., Chemical Science, 2023; and Itoh et al., Journal of Luminescence, 2009).", "With spin–orbit coupling a gap in r²SCAN+U is usually too narrow, so it needn't be nearer the real one than the gap without.", "r²SCAN+U can choose the wrong magnetic order, or give one to a crystal that really has none."], "caution": "Some of these results are doubtful; see the notes after them.", "values": {"formation_energy_eV_per_atom": -2.591, "energy_above_hull_meV_per_atom": 0, "band_gap_eV": 2.36, "gap_is_direct": false, "least_direct_gap_eV": 2.37, "density_g_per_cm3": 4.85, "volume_Å3_per_atom": 17.94, "magnetic_order": "antiferromagnetic", "kind_of_order_is_decided_in_this_method": true, "net_moment_μB_per_formula_unit": 0.0, "band_gap_with_spin_orbit_eV": 2.14, "dimensions_of_bonding": 3, "is_polar": false, "nearest_neighbours_Å": {"U–O": 2.07, "K–O": 2.6}, "neighbours": {"K1": "6 O (2 at 2.64, 2 at 2.68 and 2 at 2.98 Å)", "K2": "6 O (2 at 2.60, 2 at 3.05 and 2 at 3.21 Å, the nearest two 159° apart)", "K3": "6 O (2 at 2.69, 2 at 2.72 and 2 at 2.77 Å)", "U": "6 O (2 at 2.07, 2 at 2.23 and 2 at 2.29 Å) [UO₆ octahedron, uneven bonds, angles 75 to 97°]", "O1": "1 U at 2.07 Å and 5 K (4 at 2.60 to 2.77 and 1 at 3.21 Å)", "O2": "2 U at 2.23 and 2.29 Å (105° apart) and 4 K at 2.68 to 3.05 Å"}, "shortest_distances_of_other_pairs_Å": {"K–K": 3.55, "U–U": 3.58, "K–U": 3.69}, "lowest_mixture_of_other_formulas": [{"formula": "K4UO5", "space_group": "P-1", "share_of_atoms": 0.625, "formation_energy_eV_per_atom": -2.462, "structure_is_from": "the Materials Project"}, {"formula": "K2UO3", "space_group": "C2/c", "share_of_atoms": 0.375, "formation_energy_eV_per_atom": -2.647, "structure_is_by_analogy": true}], "energy_above_that_mixture_meV_per_atom": -60}, "structure": {"cell": {"a": 6.566, "b": 7.454, "c": 6.217, "beta": 109.37}, "sites": [["K", "2e", 0, 0.1215, 0.25], ["K", "2e", 0, 0.6229, 0.25], ["K", "2f", 0.5, 0.3855, 0.25], ["U", "2f", 0.5, 0.8807, 0.25], ["O", "4g", 0.2913, 0.3128, 0.5605], ["O", "4g", 0.3185, 0.0898, 0.0052]], "relaxed_in": "r²SCAN+U (U = 1 eV on uranium)", "before_relaxation": {"source": "a guess, made by putting other elements into another crystal's structure, and relaxing or resizing it with learned potentials", "space_group": "P2/c", "cell": {"a": 6.59, "b": 7.465, "c": 6.218, "beta": 109.63}, "sites": [["K", "2e", 0, 0.1241, 0.25], ["K", "2e", 0, 0.6341, 0.25], ["K", "2f", 0.5, 0.3858, 0.25], ["U", "2f", 0.5, 0.8818, 0.25], ["O", "4g", 0.2927, 0.3122, 0.5624], ["O", "4g", 0.3177, 0.0896, 0.0038]]}}, "notes_on_the_results": {"notes": ["Through its 6 O, U shares edges with 2 U. That count leaves out K.", "Learned potentials relaxed some other structures of this formula and put them higher, and DFT didn't calculate them, so one may still be lower. The nearest are in space groups Cmmm and I4/mmm, and are estimated to lie about 20 and 140 meV per atom higher.", "The relaxed crystal is itself among the listed phases, one built by analogy with a form of K₃US₄.", "Occupations of the f shells' natural orbitals, out of 1 for each spin, with U = 1 eV on uranium: U, majority 0.99, 0.25 × 2, 0.16, 0.10, 0.08, 0.07 and minority 0.19 × 2, 0.12, 0.10, 0.07 × 2, 0.01. These 5f orbitals are found without spin–orbit coupling, which would mix them, so the real states are combinations of them.", "The electrons with a U may settle in several states, and this is the lowest that a search found in this cell.", "The band gap is indirect, from the zone-boundary point k = (0, 0.5, 0.5) to the zone-boundary point k = (0.5, 0, 0). The least direct gap lies at the zone-boundary point k = (0.5, 0, 0). Here k is in the reciprocal axes of the conventional cell."]}, "run_times": {"relaxation_and_ground_state": ["The learned potential PET-OMat, first guess at the structure, which DFT may not use (16 atoms): 8 s on 4 vCPUs (Intel Xeon).", "r²SCAN+U single point, 11 runs (16 atoms): from 24 s (36 k-points, light settings) to 58 s (36 k-points, spin-polarised) on 4 vCPUs (Intel Xeon), summing to 8.2 min.", "r²SCAN+U single point, 12 runs (spin-polarised): from 10 s (32 atoms, 20 k-points, light settings) to 92 s (16 atoms, 144 k-points) on 16 vCPUs, summing to 5.3 min.", "r²SCAN+U search for the lowest filling of the orbitals, 2 runs (16 atoms, 8 k-points, spin-polarised, light settings): 34 to 47 s each on 4 vCPUs (Intel Xeon).", "r²SCAN+U relaxation (16 atoms, 36 k-points, spin-polarised, 6 steps): 37 s on 16 vCPUs (AMD EPYC).", "r²SCAN+U single point with band energies, 2 runs (16 atoms, 144 k-points, spin-polarised): 64 s (bands at 87 k-points) and 79 s (bands at 36 k-points) on 16 vCPUs.", "r²SCAN+U single point with band energies (16 atoms, 24 k-points, bands at 13 k-points, spin-polarised): 1.9 min on 4 vCPUs (Intel Xeon).", "r²SCAN+U+SOC single point with band energies, 2 runs (16 atoms, 24 k-points): 1.9 min (bands at 13 k-points) and 11 min (with a search for the band edges over many further k-points) on 16 vCPUs (AMD EPYC).", "Together these used 6.5 vCPU-hours."]}}